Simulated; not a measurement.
{"formula": "Mg(OH)2", "space_group": "P-3m1", "property": "the optical frequencies, with the atoms that move in each", "method": {"name": "lattice dynamics at Γ, starting from the crystal as relaxed in revTPSS", "program": "VASP 6.6.1", "run_in": "revTPSS", "as_run": ["VASP calculated the vibrations at Γ from displacements in revTPSS, for the relaxed crystal."], "in_general": "The harmonic frequencies at the zone centre of the primitive cell are calculated in the ground state's own method and magnetic order, for a metal or an insulator. They leave out the longitudinal shift, anharmonicity and the rest of the zone, so they can't show that a crystal is stable. Against 15 or more crystals' measurements, r²SCAN's and HSE06's highest frequency was typically 2 or 3% off, more if soft. Our DFT code gives the force constants, or VASP the forces on displaced atoms, from which our own scripts take them. The scripts impose the crystal's symmetry and the acoustic sum rule, and find the modes."}, "notes": ["VASP calculated the vibrations at Γ from displacements in revTPSS, for the relaxed crystal."], "structure": {"cell": {"a": 3.16, "c": 4.694}, "sites": [["Mg", "1a", 0, 0, 0], ["O", "2d", "1/3", "2/3", 0.2214], ["H", "2d", "1/3", "2/3", 0.4276]], "relaxed_in": "revTPSS", "starting_structure": "a measured one from the Crystallography Open Database"}, "values": {"lowest_optical_vibration_at_Γ_in_cm⁻¹": 278, "highest_vibration_at_Γ_without_the_longitudinal_shift_in_cm⁻¹": 3693}, "notes_on_the_results": {"notes": ["Optical vibrations at Γ in cm⁻¹, each with the element that has the largest share of its kinetic energy: 278 (×2, 99% O), 369 (×2, 58% Mg), 419 (×2, 92% H), 446 (94% O), 480 (58% Mg), 819 (×2, 99% H), 3646 (94% H), 3693 (94% H). In a polar crystal these are the transverse frequencies.", "Each element's frequency in cm⁻¹, if one of its atoms moved in every primitive cell, all in step, with the other atoms held, as a root mean square over sites and directions: Mg 313, O 596 and H 2123. That leaves out the forces between an atom and its own copies, the nearest 3.2 Å away, so an atom that moved alone could be far faster. The root mean square of all the frequencies at Γ, with the three acoustic ones as zero, is 1402 cm⁻¹."]}, "run_times": {"this_calculation": ["VASP, revTPSS forces in one displaced cell for Γ phonons, 5 runs (5 atoms, 245 k-points): 15 to 24 s each on 16 vCPUs, summing to 99 s."]}}